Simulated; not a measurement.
{"formula": "Cu2SiS3", "space_group": "Cc", "property": "vacancy", "of": {"defect": "Cu vacancy", "site": ["Cu", "4a", 0, 0.2549, 0.4969], "charge": 0}, "method": {"name": "r²SCAN supercell, relaxed in a fixed cell", "program": "dft", "known_error": "In 25 pure metals the vacancy's energy was 0.3 eV from the measured one on average and up to 1.1 eV off, and five vacancies other than O's in compounds with a gap were 0.2 to 1.1 eV too low; no alloy or metallic compound was checked, and of magnetic compounds only two oxides, whose O vacancies were 0.3 and 0.9 eV too high."}, "notes": ["It is in a supercell of 60 atoms that repeats every 10.2 Å.", "In the compound the chemical potential of Cu is at most its element's, and wherever it is lower, the vacancy costs less by as much.", "This functional tends to spread holes that may really be localised, with a distortion and a deep level, and no starting structure was made to localise one.", "Only the neutral defect was calculated, though in a crystal with a gap a charged one may cost less.", "An element's sites are numbered in the order in which the structure lists them.", "The remaining notes are on the crystal's structure and ground state.", "r²SCAN puts Cu's and Ag's filled d levels too high, so such a compound's gap is typically 0.6 to 1.1 eV too narrow, and can close."], "caution": "Some of these results are doubtful; see the notes after them.", "values": {"formation_energy_with_its_atom_put_in_its_element_eV": 0.37, "the_same_with_no_atom_moved_eV": 0.55, "element_as": "fcc Cu (space group Fm-3m)", "change_of_net_moment_muB": null}, "structure": {"cell": {"a": 6.308, "b": 11.103, "c": 6.288, "beta": 108.32}, "sites": [["Cu", "4a", 0, 0.0875, 0], ["Cu", "4a", 0, 0.2549, 0.4969], ["Si", "4a", 0.0215, 0.4152, 0.0197], ["S", "4a", 0.3716, 0.4158, 0.1168], ["S", "4a", 0.3821, 0.2387, 0.6171], ["S", "4a", 0.387, 0.0758, 0.1442]], "relaxed_in": "r²SCAN", "starting_structure": "a calculated one from the Materials Project"}, "ground_state": {"method": "r²SCAN", "program": "dft", "energy_above_hull_meV_per_atom": 6, "magnetic_order": "none"}, "notes_on_the_results": {"notes": ["Of the sites that DFT relaxed, the cheapest is Cu2.", "Relaxing moves the nearest atoms: 4 S by up to 0.11 Å inwards.", "It has no moment in this cell, where both spins share an odd number of electrons equally, though a lone vacancy would have at least one unpaired. The crystal's gap in r²SCAN is 1.62 eV, and the vacancy leaves 1.0 holes in the valence band or near it. Electrons or holes crowd the band of so small a cell, and an estimate of that, 0.06 eV, has been taken off the energy.", "A learned potential (PET-OMat) gave DFT its first guesses, and found no other low minimum by pushing the atoms around this vacancy. Also relaxed: Cu1, 0.02 eV higher (its largest move is S's 0.11 Å)."]}, "run_times": {"this_property": ["The learned potential PET-OMat, relaxations of a supercell with a vacancy (59 atoms, 2 defect positions): 37 s on 16 vCPUs (AMD EPYC).", "r²SCAN relaxation in a fixed cell, 3 runs (6 k-points): from 48 s (59 atoms, 4 steps) to 1.9 min (60 atoms, 5 steps) on 4 vCPUs (Intel Xeon), summing to 3.7 min.", "r²SCAN single point, 10 runs: from 13 s (12 atoms, 30 k-points) to 2.5 min (59 atoms, 6 k-points, spin-polarised) on 4 vCPUs, summing to 13 min.", "Together these used 76 vCPU-minutes.", "Its runs, timed or not, include those on the perfect crystal, but not any shared ones behind its element's energy."]}}